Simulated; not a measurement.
{"fragment": "CHC", "formula": "C2H", "covered_by": "Si*, 16 in the cell, or 15.3 a nm²", "face": "δ-Ni₂Si(100)", "about": "Part of a network of reactions for the thermal atomic layer deposition of Ni2Si on itself. The slab was cut from the crystal at rev-vdW-DF2's lattice (a = 5.016, b = 3.715, c = 7.040 Å), and is 6.9 Å thick, with its lowest 44% of atoms held and Ni outermost. In rev-vdW-DF2 it had the lowest surface energy, by only 1 to 3%, of 57 endings of 9 low-index faces that aren't polar, each in its smallest cell, at chemical potentials midway between those of the film's equilibria with its two neighbouring solids. In rev-vdW-DF2's tests of this slab with Cl, CO and an adatom, a finer k-mesh than the energies' moved an energy of adsorption by up to 0.007 eV (0.5%), a wider cell (where the site was the same) by 0.009 eV (0.7%), and more held layers by 0.07 eV (5.0%), where the percentages are of those energies' mean size. The film is taken to be this form of the crystal, though it may grow in another, or be amorphous.", "method": "Plane-wave PAW DFT in our DFT code. rev-vdW-DF2 made the structures and vibrations, from starts that learned potentials proposed, and r²SCAN+rVV10, optB88-vdW and RPBE are single points on those structures. optB88-vdW is close kin to rev-vdW-DF2, so their agreement shows little. RPBE has no dispersion, so it binds large fragments too weakly, to the slab and to each other. A star marks what is adsorbed. Energies are electronic, with no zero-point energy unless they say so. PET-MAD ran with D3 dispersion. The slab is Ni48Si24, with its lowest 32 atoms held, in a cell of 1.05 nm² by 25 Å, with a dipole correction. Its k-mesh is 2×2 shifted for structures and 3×3 for energies, which are extrapolated from a Gaussian smearing of 0.2 eV. Each energy had a search for lower electronic states. rev-vdW-DF2's also tested for a magnet, and the other methods have spin only where it found one. In a bond or a structure the slab's atoms are marked (s) and the layer's (l), and z is from the slab's highest atom under the layer alone. Atoms count as bonded within 1.22 times the sum of their covalent radii plus 0.1 Å, and hollows of different stacking aren't told apart. Wavenumbers are with the slab held still, so by the reduced mass the stretch of a bond to one of its atoms is too low, by up to about half where that atom is much the lighter. The layer is held still too, so the stretch of a heavy atom's bond to one of its light atoms can be several times too low. The layer serves as the surface. Its atoms stay near their places in the lowest arrangement found in which all touch the slab, and none of the slab's moves by over about 1.8 Å. Each energy is taken against that layer alone. Whatever the equation names is added to the whole layer. Whether such a layer would form, or last at a process's temperature, isn't tested here.", "the_layer_alone_in_rev-vdW-DF2": {"copies_by_their_bonds": {"Si to 3 Ni and 2 Si": 5, "Si to 1 Ni": 4, "Si to 2 Ni": 3, "Si to 2 Ni and 1 Si": 2, "Si to 3 Ni and 3 Si": 1, "Si to 3 Ni": 1}, "contacts_of_bonding_length_between_copies": {"Si–Si": 23}}, "known_errors": ["Against 9 binding energies of H, O and small molecules on Ru, Rh and Ir, derived from measurements, the mean absolute error was 0.33 eV (29% of the mean size) in rev-vdW-DF2, 0.49 (43%) in r²SCAN+rVV10, 0.33 (29%) in optB88-vdW and 0.29 (25%) in RPBE. In rev-vdW-DF2, all of them were too strong. RPBE's error is mostly that of NH₃ and two alkanes, which it binds too weakly or not at all. In rev-vdW-DF2, 7 differences between them of over 0.2 eV (0.61 on average) were 25% off, and 100% had the right sign. So rev-vdW-DF2 missed our pass mark (0.2 eV and 25%, with differences under 50% off and 85% right in sign). Trends between faces are barely tested. No measured case had a halogen, a precursor or a large ligand, or was on Mo or a compound.", "That check is of clean faces. Among spectators only two values were checked, water's binding among O on Ru and CO's barrier to burning among O on Rh (with 0.44 of a layer, against the measured 0.5), and the mean absolute error was 0.18 eV (20% of the mean size) in rev-vdW-DF2, 0.33 (37%) in r²SCAN+rVV10, 0.18 (21%) in optB88-vdW and 0.27 (30%) in RPBE. These are too few for a pass.", "A lower arrangement may exist. A fragment that is no step's reactant has seldom had such a start.", "Of 161 random states and tops on covered faces, a search twice as long from another seed found one lower by over 0.1 eV for 29 (18%), by 1.12 eV at most, and only a higher one for 25. It found one for 1 of the 2 that had none.", "In 14 random cases with no spin in the narrower cells, VASP's r²SCAN+rVV10 gave the saddles' heights over their two ends within 0.008 eV of this program's on average (1.0% of their mean size), and 0.04 eV at worst."], "search": "The learned potential PET-MAD relaxed 40 starts, and then 16 changes to the lowest. Another learned potential relaxed the lowest again, with more starts. DFT relaxed 3 of the proposed structures.", "reaction": "2 CH4(g) → CHC* + 3.5 H2(g)", "its_energy_eV": {"covered": {"rev-vdW-DF2": 2.91, "r²SCAN+rVV10": 3.22, "optB88-vdW": 2.86, "RPBE": 3.55, "range": "0.69 eV, 22% of their mean size (0.36 eV without RPBE)", "signs": "agree"}, "clean": {"rev-vdW-DF2": 3.24, "r²SCAN+rVV10": 3.48, "optB88-vdW": 3.25, "RPBE": 3.79}}, "rise_from_the_clean_face_eV": {"rev-vdW-DF2": -0.33, "r²SCAN+rVV10": -0.26, "optB88-vdW": -0.38, "RPBE": -0.25, "range": "0.13 eV, 43% of their mean size (0.12 eV without RPBE)", "signs": "agree"}, "in_rev-vdW-DF2": {"bonded": "C to 2 Si; C to 1 Si", "bonded_on_the_clean_face": "C to 2 Ni; C to 1 Ni", "bonds_to_the_slab_Å": {"C1–Si(l)": [1.87, 1.88], "C2–Si(l)": [1.9]}, "own_bonds_Å": {"C1–C2": 1.36, "C2–H3": 1.1}, "bader_charge_e": -1.97, "bader_charges_e": {"C1": -1.35, "C2": -0.68, "H3": 0.06}, "work_function_eV": {"the_layer_alone": 4.84, "with_it": 4.76}, "structure_Å": "C1 0.00 0.00 2.14; C2 -1.08 0.44 2.84; H3 -1.34 0.04 3.84; Si(l) 0.57 0.89 0.58; Si(l) 0.65 -1.72 1.80; Si(l) -2.47 1.08 1.72"}, "run_times": ["a search for a fragment's layers with the learned potential PET-MAD (97 atoms): 3,870 s on 16 vCPUs (AMD EPYC).", "anneals by molecular dynamics, and relaxations with a learned potential, and not DFT (88 atoms): 92 s on one shared H100.", "relaxations with a learned potential, and not DFT, 2 runs (88 to 91 atoms): 1 to 13 s each on one shared H100.", "rev-vdW-DF2 relaxation of a slab in our DFT code, 8 runs (88 to 91 atoms): 44 to 287 s each on 16 vCPUs (AMD EPYC, Intel Xeon).", "rev-vdW-DF2 single point on a slab in our DFT code, with a search for lower electronic states, 4 runs (88 to 91 atoms): 24 to 1,283 s each on 16 vCPUs (AMD EPYC, Intel Xeon).", "a search for a fragment's poses with the learned potential PET-MAD (91 atoms): 312 s on 16 vCPUs (Intel Xeon).", "r²SCAN+rVV10 single point on a slab in our DFT code, with a search for lower electronic states, 2 runs (88 to 91 atoms): 159 to 180 s each on 16 vCPUs (AMD EPYC).", "optB88-vdW single point on a slab in our DFT code, with a search for lower electronic states, 2 runs (88 to 91 atoms): 46 to 104 s each on 16 vCPUs (AMD EPYC, Intel Xeon).", "RPBE single point on a slab in our DFT code, with a search for lower electronic states, 2 runs (88 to 91 atoms): 42 to 259 s each on 16 vCPUs (AMD EPYC, Intel Xeon).", "rev-vdW-DF2 force constants of an adsorbate by finite differences in our DFT code (91 atoms): 585 s on 16 vCPUs (Intel Xeon)."]}